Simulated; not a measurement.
{"formula": "K3HoV2O8", "space_group": "P-3m1", "property": "electronic permittivity and Born charges", "method": {"name": "HSE06 perturbation theory, with the ions held, on the structure from r²SCAN", "program": "our DFT code", "known_error": "In our tests of HSE06 on 19 crystals without moments, the electronic permittivity was typically 2% from the measured one, and at worst 35% too low, but no tested crystal had 4f in the core."}, "notes": ["The indices and the reflectance, at normal incidence, hold well below the gap and above the vibrations, and the polarisability is by Clausius and Mossotti's relation. A single permittivity is a mean over directions, and the single index and the reflectance follow from the mean electronic permittivity. The principal indices are listed lowest first, and the birefringence is their spread.", "Tensors have x along a and y in the plane of a and b, and a Born tensor is that of the atom at its site's listed position, with a row for each direction of the field. An element's sites are numbered in the structure's order.", "The structure's stability wasn't tested in HSE06.", "The remaining notes are on the crystal's structure and ground state.", "Ho is calculated as trivalent, with its 4f electrons held in the core, so their moment and levels are left out. Its PAW file is pslibrary's, regenerated with an added f projector that was set by agreement with VASP.", "The gap in r²SCAN is usually too narrow, but the 4f levels that are left out, above all Pr's and Tb's, can really lie inside a wide gap, and make the real one narrower still."], "values": {"electronic_permittivity": 3.04, "refractive_index": 1.74, "principal_refractive_indices": [1.743, 1.744, 1.744], "birefringence": 0.001, "reflectance_below_the_gap": 0.073, "electronic_polarisability_Å3_per_formula_unit": 21.9, "electronic_permittivity_tensor": [[3.04, 0, 0], [0, 3.04, 0], [0, 0, 3.04]], "born_charges_e": [{"site": "K1", "mean": 1.24, "tensor": [[1.26, 0, 0], [0, 1.26, 0], [0, 0, 1.19]]}, {"site": "K2", "mean": 1.2, "tensor": [[1.13, 0, 0], [0, 1.13, 0], [0, 0, 1.33]]}, {"site": "Ho", "mean": 4.88, "tensor": [[5.12, 0, 0], [0, 5.12, 0], [0, 0, 4.4]]}, {"site": "V", "mean": 3.73, "tensor": [[3.71, 0, 0], [0, 3.71, 0], [0, 0, 3.77]]}, {"site": "O1", "mean": -1.56, "tensor": [[-0.72, 0, 0], [0, -0.72, 0], [0, 0, -3.24]]}, {"site": "O2", "mean": -2.14, "tensor": [[-3.09, 1.13, -1.16], [1.13, -1.78, 0.67], [-0.97, 0.56, -1.55]]}]}, "structure": {"cell": {"a": 5.902, "c": 7.51}, "sites": [["K", "1a", 0, 0, 0], ["K", "2d", "1/3", "2/3", 0.3182], ["Ho", "1b", 0, 0, 0.5], ["V", "2d", "1/3", "2/3", 0.7599], ["O", "2d", "1/3", "2/3", 0.9789], ["O", "6i", 0.1746, 0.8254, 0.6779]], "relaxed_in": "r²SCAN", "starting_structure": "a calculated one from the Open Quantum Materials Database"}, "ground_state": {"method": "r²SCAN", "program": "our DFT code", "energy_above_hull_meV_per_atom": 0, "magnetic_order_without_4f_moments": "none"}, "run_times": {"this_property": ["Our DFT code, HSE06 single point (14 atoms, 18 k-points): 24 s on 16 vCPUs (AMD EPYC).", "Our DFT code, HSE06 DFPT permittivity and Born charges with their ground state (14 atoms, 18 k-points): 1.8 min on 16 vCPUs (AMD EPYC).", "Together these used 34 vCPU-minutes."]}}